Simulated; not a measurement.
{"material": "amorphous Be₀.₈Si₀.₂O₁.₂ on monolayer WS₂", "family": "amorphous insulators on monolayer channels", "design": {"channel": "WS2", "host": "Be", "guest": "Si", "share": 0.2, "nitrogen": 0}, "what": "one cell of amorphous Be₀.₈Si₀.₂O₁.₂", "formula": "Be52O78Si13", "method": "Quenched from the melt with the learned potential PET-MAD, which also gave the vibrations, and relaxed with its cell in r²SCAN (our DFT code). The gap with vibrations is from one snapshot, so its difference from the gap at rest is noisy. A gap is at Γ. It passes over one filled level for every 20 anions, and up to as many empty ones that are spread over fewer than ten atoms. The optical permittivity is from r²SCAN in VASP.", "check_against_measurements": {"summary": "This method failed its check, against 20 barriers for holes by photoemission on MoS₂ and WS₂ of one or more layers. A change of insulator was 1.31 eV off (root mean square), where 0.5 was allowed and predicting no change gives 1.28. The values were 1.0 eV off, and the worst, one each of TiO₂ and ZnO, 2.5 eV. Three changes of channel on silica were 0.95 eV off, against 0.57. Six conduction edges by internal photoemission were from 0.4 eV too low to 1.4 eV too high. These figures are from before hydrogen was tethered to the anions in the melt. The channel's gap, which the barrier for electrons subtracts, is unchecked, as are the density, the permittivity and the bonds.", "properties": {}}, "caveats": ["By our own rule, a cell is partly crystallised if its cations' strongest Bragg peak is over half a perfect crystal's. Glassy ones have 0.15 to 0.4 of it, and some lie between.", "The hybrid's gaps of these glasses can miss those of real films by about 2 eV either way. Silica's is 9.9 eV against a measured 8.9 (Afanas'ev and Stesmans, 2000)."], "quench_ps": 14.7, "partly_crystallised": false, "density_g_cm3": 2.258, "optical_permittivity_zz": 2.404, "gap_ev": {"r2scan": 5.322, "hse06": 6.431, "dielectric_dependent_pbe0": 8.842, "dielectric_dependent_pbe0_with_vibrations": 8.288}, "cations": {"Be": {"anions_around": 3.481, "median_bond_angstrom": 1.603}, "Si": {"anions_around": 4.0, "median_bond_angstrom": 1.638}}, "largest_force_left_ev_angstrom": 0.055, "structure_from_learned_potential": {"lattice_angstrom": [[11.546, 0.0, 0.0], [0.0, 11.546, 0.0], [0.0, 0.0, 11.546]], "sites_fractional": [["O", 0.6798, 0.8927, 0.1982], ["Be", 0.647, 0.2093, 0.4447], ["O", 0.5685, 0.1171, 0.3616], ["O", 0.4625, 0.9779, 0.509], ["O", 0.0099, 0.7026, 0.1107], ["O", 0.5928, 0.5549, 0.5071], ["O", 0.9977, 0.8631, 0.7308], ["Be", 0.6855, 0.621, 0.4156], ["O", 0.7456, 0.3625, 0.6072], ["O", 0.6164, 0.6989, 0.3114], ["O", 0.9773, 0.328, 0.3678], ["O", 0.7291, 0.6397, 0.8948], ["O", 0.7332, 0.3732, 0.198], ["Be", 0.6431, 0.4179, 0.5288], ["O", 0.4284, 0.7054, 0.4405], ["O", 0.0855, 0.332, 0.1639], ["Be", 0.0711, 0.7887, 0.6364], ["O", 0.766, 0.1258, 0.1786], ["Be", 0.5153, 0.7697, 0.3592], ["O", 0.7587, 0.2492, 0.3736], ["O", 0.1404, 0.1103, 0.6979], ["Be", 0.6063, 0.6116, 0.9687], ["Be", 0.0005, 0.1024, 0.9875], ["O", 0.2269, 0.5567, 0.8004], ["O", 0.2577, 0.089, 0.4959], ["Be", 0.278, 0.8392, 0.7378], ["Be", 0.9458, 0.0167, 0.4045], ["Be", 0.9943, 0.627, 0.2141], ["Be", 0.7591, 0.0263, 0.5047], ["Be", 0.7136, 0.3093, 0.8509], ["O", 0.5903, 0.4752, 0.0175], ["Be", 0.2348, 0.0334, 0.7622], ["Be", 0.513, 0.4714, 0.8883], ["Be", 0.4509, 0.9062, 0.7575], ["O", 0.856, 0.9365, 0.5583], ["O", 0.1009, 0.8406, 0.5009], ["O", 0.794, 0.9724, 0.773], ["O", 0.9518, 0.498, 0.2265], ["Be", 0.7415, 0.2377, 0.2441], ["O", 0.8516, 0.0835, 0.9668], ["O", 0.099, 0.745, 0.9033], ["Be", 0.0081, 0.9987, 0.2048], ["Si", 0.6883, 0.7504, 0.1964], ["Be", 0.8844, 0.929, 0.6857], ["Be", 0.8536, 0.6677, 0.349], ["Si", 0.8312, 0.5435, 0.9064], ["Be", 0.6763, 0.9094, 0.784], ["O", 0.3968, 0.6014, 0.6454], ["O", 0.963, 0.1405, 0.4507], ["O", 0.6438, 0.8669, 0.9107], ["O", 0.5774, 0.8968, 0.6988], ["Be", 0.4418, 0.3546, 0.4331], ["Be", 0.8185, 0.4642, 0.2634], ["O", 0.903, 0.9341, 0.1535], ["Be", 0.1744, 0.1506, 0.5806], ["Be", 0.5411, 0.1825, 0.0387], ["Be", 0.1636, 0.6696, 0.8135], ["O", 0.1314, 0.2738, 0.5375], ["Be", 0.3519, 0.0185, 0.5635], ["O", 0.0847, 0.1826, 0.9224], ["O", 0.1974, 0.9172, 0.8228], ["Be", 0.1499, 0.1982, 0.8023], ["Si", 0.7027, 0.4014, 0.0622], ["Be", 0.5483, 0.9158, 0.1886], ["O", 0.173, 0.3376, 0.7552], ["O", 0.9592, 0.5883, 0.8974], ["O", 0.1883, 0.7314, 0.69], ["Si", 0.5519, 0.9587, 0.9695], ["O", 0.5658, 0.3283, 0.474], ["O", 0.383, 0.2596, 0.3607], ["O", 0.0001, 0.6772, 0.5709], ["O", 0.4811, 0.9167, 0.0808], ["Be", 0.2109, 0.1579, 0.9715], ["Be", 0.79, 0.9935, 0.2279], ["Be", 0.7268, 0.7649, 0.9628], ["Be", 0.5514, 0.9882, 0.4083], ["O", 0.6565, 0.922, 0.4763], ["O", 0.2468, 0.1795, 0.0949], ["Si", 0.1376, 0.2014, 0.1756], ["Be", 0.2602, 0.4295, 0.8131], ["O", 0.4438, 0.1946, 0.725], ["Si", 0.4722, 0.2915, 0.817], ["O", 0.3783, 0.4788, 0.4528], ["Si", 0.05, 0.4072, 0.2761], ["Be", 0.567, 0.931, 0.5765], ["Si", 0.1131, 0.3783, 0.6318], ["Be", 0.7483, 0.1352, 0.0442], ["O", 0.515, 0.2141, 0.1644], ["O", 0.8205, 0.9804, 0.3641], ["O", 0.0513, 0.9701, 0.3276], ["O", 0.591, 0.3685, 0.814], ["Si", 0.0707, 0.8763, 0.8562], ["Be", 0.2499, 0.5921, 0.6681], ["Be", 0.0654, 0.228, 0.419], ["Be", 0.4394, 0.6647, 0.7774], ["O", 0.641, 0.7043, 0.0744], ["O", 0.6241, 0.0749, 0.0083], ["O", 0.7081, 0.2781, 0.9925], ["Si", 0.0753, 0.708, 0.4551], ["Be", 0.4094, 0.1168, 0.8437], ["O", 0.8226, 0.722, 0.2226], ["O", 0.0367, 0.1082, 0.1335], ["Be", 0.2265, 0.5081, 0.4452], ["O", 0.7814, 0.5463, 0.3585], ["Be", 0.0091, 0.6781, 0.98], ["O", 0.3921, 0.7852, 0.7825], ["O", 0.996, 0.6798, 0.344], ["Be", 0.2996, 0.7481, 0.414], ["Si", 0.4621, 0.1697, 0.2823], ["O", 0.2751, 0.1283, 0.8586], ["O", 0.5087, 0.6029, 0.8702], ["O", 0.4651, 0.9938, 0.8651], ["O", 0.2067, 0.6552, 0.4394], ["O", 0.794, 0.7263, 0.4625], ["Be", 0.8032, 0.0905, 0.8372], ["O", 0.7587, 0.2036, 0.7778], ["Be", 0.8876, 0.9429, 0.0093], ["O", 0.4679, 0.2134, 0.9347], ["O", 0.1589, 0.1904, 0.3177], ["Be", 0.8832, 0.2368, 0.4054], ["Be", 0.7858, 0.8669, 0.4582], ["O", 0.9742, 0.4027, 0.648], ["O", 0.8461, 0.8115, 0.9987], ["O", 0.3586, 0.0703, 0.2852], ["Be", 0.7322, 0.2226, 0.6483], ["Si", 0.452, 0.5824, 0.5172], ["Si", 0.8423, 0.4449, 0.6736], ["O", 0.1559, 0.4646, 0.3419], ["O", 0.8113, 0.431, 0.8143], ["O", 0.2682, 0.8644, 0.3587], ["O", 0.3874, 0.4029, 0.8447], ["O", 0.0143, 0.9583, 0.9517], ["O", 0.8136, 0.4807, 0.0305], ["O", 0.8133, 0.574, 0.6384], ["Be", 0.1482, 0.9174, 0.398], ["O", 0.7037, 0.1385, 0.5525], ["Be", 0.9033, 0.7926, 0.1244], ["Be", 0.8657, 0.6641, 0.5641], ["Be", 0.3635, 0.9426, 0.3134], ["O", 0.3326, 0.9642, 0.6829], ["Be", 0.2787, 0.1532, 0.3745], ["O", 0.4896, 0.8914, 0.3084], ["O", 0.1862, 0.4914, 0.5839]]}, "structure_after_r2scan": {"lattice_angstrom": [[11.506, 0.102, -0.213], [0.102, 11.457, -0.007], [-0.213, -0.007, 11.618]], "sites_fractional": [["O", 0.6798, 0.8908, 0.1958], ["Be", 0.645, 0.2092, 0.4466], ["O", 0.5645, 0.1171, 0.3635], ["O", 0.4538, 0.9763, 0.5041], ["O", 0.0148, 0.7034, 0.1134], ["O", 0.5948, 0.5567, 0.5058], ["O", 0.9985, 0.8626, 0.7356], ["Be", 0.6879, 0.6233, 0.4164], ["O", 0.7466, 0.367, 0.6088], ["O", 0.6171, 0.697, 0.306], ["O", 0.9716, 0.3271, 0.3596], ["O", 0.7333, 0.6379, 0.8961], ["O", 0.7389, 0.3721, 0.1994], ["Be", 0.6435, 0.4201, 0.5262], ["O", 0.4303, 0.7049, 0.4351], ["O", 0.0791, 0.3375, 0.1594], ["Be", 0.0713, 0.7942, 0.6381], ["O", 0.7687, 0.1236, 0.1814], ["Be", 0.5136, 0.7655, 0.3512], ["O", 0.756, 0.2453, 0.3775], ["O", 0.1332, 0.1074, 0.6935], ["Be", 0.6113, 0.6094, 0.9667], ["Be", 0.0007, 0.1015, 0.9847], ["O", 0.2303, 0.5551, 0.7973], ["O", 0.2351, 0.0692, 0.4852], ["Be", 0.2775, 0.8373, 0.7399], ["Be", 0.9502, 0.0156, 0.3946], ["Be", 0.9869, 0.6336, 0.2173], ["Be", 0.7432, 0.0218, 0.5442], ["Be", 0.7201, 0.3075, 0.8543], ["O", 0.5962, 0.4731, 0.0164], ["Be", 0.2313, 0.0318, 0.7596], ["Be", 0.5169, 0.4703, 0.8869], ["Be", 0.4497, 0.9054, 0.7562], ["O", 0.8491, 0.9376, 0.5691], ["O", 0.1025, 0.8516, 0.5053], ["O", 0.7894, 0.9702, 0.777], ["O", 0.9475, 0.504, 0.229], ["Be", 0.7435, 0.2355, 0.2473], ["O", 0.8507, 0.0806, 0.9687], ["O", 0.1064, 0.7426, 0.9069], ["Be", 0.0141, 0.9985, 0.2016], ["Si", 0.6891, 0.7475, 0.1939], ["Be", 0.8821, 0.9263, 0.6941], ["Be", 0.854, 0.6705, 0.3519], ["Si", 0.8382, 0.5415, 0.9091], ["Be", 0.6724, 0.9074, 0.7859], ["O", 0.3995, 0.6046, 0.6419], ["O", 0.968, 0.1383, 0.4486], ["O", 0.6417, 0.8659, 0.9105], ["O", 0.5738, 0.8949, 0.6965], ["Be", 0.4381, 0.3548, 0.434], ["Be", 0.8204, 0.4644, 0.27], ["O", 0.9077, 0.9327, 0.151], ["Be", 0.1557, 0.1407, 0.573], ["Be", 0.5317, 0.1777, 0.0449], ["Be", 0.1672, 0.6684, 0.8139], ["O", 0.1312, 0.2719, 0.5331], ["Be", 0.3407, 0.0081, 0.5579], ["O", 0.08, 0.1812, 0.9155], ["O", 0.2001, 0.9172, 0.8257], ["Be", 0.1462, 0.1973, 0.7976], ["Si", 0.7113, 0.3993, 0.0626], ["Be", 0.5476, 0.9172, 0.1875], ["O", 0.175, 0.3351, 0.7519], ["O", 0.9662, 0.5858, 0.9039], ["O", 0.189, 0.7327, 0.6927], ["Si", 0.5511, 0.9586, 0.9696], ["O", 0.565, 0.3297, 0.472], ["O", 0.3762, 0.257, 0.3656], ["O", 0.0021, 0.6858, 0.5694], ["O", 0.4796, 0.9182, 0.0776], ["Be", 0.2077, 0.1604, 0.9673], ["Be", 0.7946, 0.9867, 0.2272], ["Be", 0.7287, 0.7634, 0.9622], ["Be", 0.5481, 0.9897, 0.4091], ["O", 0.6542, 0.9297, 0.4815], ["O", 0.2436, 0.1867, 0.0909], ["Si", 0.1347, 0.2061, 0.1696], ["Be", 0.2629, 0.4272, 0.8104], ["O", 0.4415, 0.1937, 0.726], ["Si", 0.4758, 0.29, 0.8174], ["O", 0.377, 0.4798, 0.4534], ["Si", 0.0468, 0.4095, 0.2744], ["Be", 0.5586, 0.9266, 0.5742], ["Si", 0.1147, 0.3774, 0.6275], ["Be", 0.7496, 0.1352, 0.0465], ["O", 0.5046, 0.213, 0.1672], ["O", 0.8322, 0.9615, 0.3577], ["O", 0.0593, 0.9756, 0.3244], ["O", 0.5952, 0.3645, 0.8156], ["Si", 0.0754, 0.8751, 0.8601], ["Be", 0.2508, 0.5924, 0.6666], ["Be", 0.0645, 0.2291, 0.411], ["Be", 0.4435, 0.6642, 0.7734], ["O", 0.6421, 0.7029, 0.0708], ["O", 0.6221, 0.0749, 0.0128], ["O", 0.7191, 0.2759, 0.9934], ["Si", 0.0764, 0.7192, 0.4565], ["Be", 0.406, 0.1185, 0.8422], ["O", 0.8252, 0.717, 0.2199], ["O", 0.038, 0.1088, 0.1277], ["Be", 0.2254, 0.51, 0.4465], ["O", 0.7847, 0.5461, 0.3648], ["Be", 0.0195, 0.6759, 0.9845], ["O", 0.3943, 0.7851, 0.784], ["O", 0.9951, 0.687, 0.3465], ["Be", 0.2997, 0.7488, 0.4138], ["Si", 0.4545, 0.1696, 0.2843], ["O", 0.2716, 0.1291, 0.8561], ["O", 0.5138, 0.6014, 0.8668], ["O", 0.4646, 0.995, 0.862], ["O", 0.207, 0.6594, 0.4438], ["O", 0.7926, 0.731, 0.461], ["Be", 0.8026, 0.0889, 0.8399], ["O", 0.7643, 0.2041, 0.7798], ["Be", 0.8899, 0.9421, 0.0088], ["O", 0.4666, 0.2142, 0.9353], ["O", 0.156, 0.1951, 0.3114], ["Be", 0.8826, 0.235, 0.4074], ["Be", 0.7893, 0.8758, 0.4555], ["O", 0.9758, 0.4033, 0.644], ["O", 0.8475, 0.8115, 0.9969], ["O", 0.3524, 0.069, 0.2848], ["Be", 0.7322, 0.2307, 0.6531], ["Si", 0.4535, 0.5838, 0.5153], ["Si", 0.8455, 0.4496, 0.6746], ["O", 0.1535, 0.4627, 0.3445], ["O", 0.8181, 0.4322, 0.8136], ["O", 0.2695, 0.8664, 0.3629], ["O", 0.392, 0.4039, 0.8422], ["O", 0.0173, 0.9565, 0.9534], ["O", 0.8209, 0.4771, 0.031], ["O", 0.8188, 0.581, 0.6404], ["Be", 0.1592, 0.9388, 0.4105], ["O", 0.6973, 0.1438, 0.5621], ["Be", 0.906, 0.7926, 0.1221], ["Be", 0.8675, 0.6697, 0.5635], ["Be", 0.3631, 0.9404, 0.3153], ["O", 0.3268, 0.9617, 0.6795], ["Be", 0.2715, 0.1487, 0.3714], ["O", 0.4905, 0.891, 0.3053], ["O", 0.1873, 0.4904, 0.5828]]}, "run_times": ["r²SCAN and HSE06 on the channel in our DFT code, 2 runs (3 to 12 atoms): 22 to 28 s each on 16 vCPUs (AMD EPYC, Intel Xeon).", "melt, quench and vibrations of the glass with PET-MAD, 6 runs (143 atoms): 2,353 to 3,556 s each on 4 vCPUs (AMD EPYC).", "r²SCAN relaxation of the glass in our DFT code, 6 runs (143 atoms): 131 to 321 s each on 16 vCPUs (AMD EPYC, Intel Xeon).", "levels of the glass in our DFT code, once with HSE06 and twice with dielectric-dependent PBE0, 6 runs (143 atoms): 154 to 404 s each on 16 vCPUs (AMD EPYC, Intel Xeon).", "melt and quench of the film with PET-MAD, 16 runs (166 atoms): 2,643 to 6,066 s each on 4 vCPUs (AMD EPYC).", "relaxation of the sheet on the film with PET-MAD and D3, 16 runs (202 atoms): 219 to 972 s each on 4 vCPUs (AMD EPYC, Intel Xeon).", "r²SCAN+rVV10 relaxation of the stack in our DFT code, 16 runs (202 atoms): 45 to 207 s each on 16 vCPUs (AMD EPYC, Intel Xeon)."]}